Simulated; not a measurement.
{"formula": "C6H6N4S4", "space_group": "C2/c", "property": "band gap under pressure", "method": {"name": "r²SCAN+rVV10, from cells of slightly less and more volume with the shape and atoms relaxed, at 0 K", "program": "dft", "known_error": "In our tests of r²SCAN on nine mostly stiff crystals without moments, the gap's dE/d ln V was on average 1.0 eV from the measured one and its dE/dP 7 meV per GPa, though a soft crystal's error per GPa can be many times that."}, "notes": ["Its molecules, chains or layers are only weakly bound to one another, so the modulus, and any slope per GPa, is rough.", "The remaining notes are on the crystal's structure and ground state.", "In a crystal of molecules, the gap in r²SCAN+rVV10 was typically 35 to 45% narrower than by G₀W₀ in our tests."], "caution": "Some of these results are doubtful; see the notes after them.", "structure": {"cell": {"a": 8.252, "b": 6.908, "c": 17.626, "beta": 100.32}, "sites": [["C", "8f", 0.0265, 0.2084, 0.0431], ["C", "8f", 0.0713, 0.3903, 0.086], ["C", "8f", 0.1017, 0.3291, 0.6653], ["H", "8f", 0.0262, 0.0878, 0.0831], ["H", "8f", 0.0971, 0.2156, 0.4913], ["H", "8f", 0.1159, 0.1797, 0.0058], ["N", "8f", 0.208, 0.484, 0.0847], ["N", "8f", 0.2268, 0.3555, 0.6305], ["S", "8f", 0.0511, 0.4989, 0.3552], ["S", "8f", 0.1127, 0.1429, 0.7343]], "relaxed_in": "r²SCAN+rVV10", "starting_structure": "a measured one from the Crystallography Open Database"}, "values": {"gap_slope_with_pressure_meV_per_GPa": -68.5, "gap_slope_with_log_volume_eV": 0.83, "least_direct_gap_slope_with_log_volume_eV": 0.71, "hydrostatic_bulk_modulus_GPa": 12.1}, "ground_state": {"method": "r²SCAN+rVV10", "program": "dft", "energy_above_hull_meV_per_atom": 284, "band_gap_eV": 3.48, "magnetic_order": "none"}, "notes_on_the_results": {"notes": ["With 2% less and more volume (steps of 0.02 in ln V), and the shape and atoms relaxed, the pressure changes by +0.26 and −0.22 GPa, which is a bulk modulus of 12.1 GPa. Each 1% of volume changes a by 0.31%, b by 0.37% and c by 0.30%, and the angles too.", "The r²SCAN+rVV10 gap changes by −17 meV when squeezed and by +16 meV when stretched, so dE/d ln V is 0.83 eV and dE/dP is −68.5 meV per GPa.", "The least direct gap changes by −15 meV when squeezed and by +14 meV when stretched, so its dE/d ln V is 0.71 eV and its dE/dP is −58.5 meV per GPa.", "A slope of under 1 eV in the volume is within the method's error, so even its sign is unsure.", "The remaining notes are on the crystal's structure and ground state.", "Its volume ends 8% smaller than in the measured structure from which it began. The calculation leaves out thermal and zero-point expansion."]}, "run_times": {"this_property": ["r²SCAN+rVV10 relaxation in a fixed cell, 9 runs (40 atoms, 100 k-points): from 13 s (1 step) to 54 s (8 steps) on 16 vCPUs, summing to 4.4 min.", "r²SCAN+rVV10 single point with band energies, 3 runs (40 atoms, 24 k-points, bands at 41 k-points): 8 to 13 s each on 16 vCPUs (AMD EPYC), summing to 31 s.", "Together these used 79 vCPU-minutes."]}}